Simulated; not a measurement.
{"formula": "LaBi3Se6", "space_group": "P2_1/m", "property": "point defect", "of": {"defect": "interstitial Se"}, "method": {"name": "HSE06 supercell at one k-point, with the atoms held where r²SCAN+rVV10 left them after a search in PBEsol, and corrected for its size", "program": "VASP 6.6.1, with our DFT code for the band gap and the permittivities, and pydefect 0.10.1 for the correction"}, "notes": ["Charges from 0 to −2 were calculated, in a supercell of 60 atoms whose images lie 12.1 Å apart. There, at one mean-value k-point, away from Γ, VASP relaxed nine defect structures with PBEsol, and then, with r²SCAN+rVV10, the best at each charge that the defect held. A relaxation stops, often at its first step in the second functional, once it is predicted to gain under 4 meV more in the first or 8 meV in the second, and that gain is counted. One that runs out of steps may have up to 50 meV left. The size correction (after Kumagai and Oba) uses a static permittivity of 24 to 43 by axis.", "Only its likeliest places were calculated, so a lower one may have been missed. Only the nearest neighbours are listed, so longer bonds may be left out.", "The remaining notes are on the crystal's structure and ground state.", "Without spin–orbit coupling, the gap in r²SCAN+rVV10 of a compound of Pb, Bi or Po can be far wider than the real one, as it is in PbTe and Bi₂Te₃.", "With spin–orbit coupling a gap in r²SCAN+rVV10 is usually too narrow, so it needn't be nearer the real one than the gap without."], "caution": "Some of these results are doubtful; see the notes after them.", "structure": {"cell": {"a": 12.213, "b": 4.164, "c": 12.117, "beta": 108.36}, "sites": [["La", "2e", 0.1918, 0.25, 0.0419], ["Bi", "2e", 0.3385, 0.25, 0.4434], ["Bi", "2e", 0.5978, 0.25, 0.1505], ["Bi", "2e", 0.9711, 0.25, 0.6905], ["Se", "2e", 0.1193, 0.25, 0.4758], ["Se", "2e", 0.2439, 0.25, 0.8015], ["Se", "2e", 0.5723, 0.25, 0.3958], ["Se", "2e", 0.6065, 0.25, 0.9229], ["Se", "2e", 0.7701, 0.25, 0.7508], ["Se", "2e", 0.9669, 0.25, 0.1111]], "relaxed_in": "r²SCAN+rVV10", "starting_structure": "a calculated one from the Alexandria database"}, "values": {"host_band_gap_eV": 1.57, "stable_charges": [0, -2], "further_charges_may_be_stable": true, "transition_levels": [{"charges": "0/-2", "above_valence_band_eV": 1.28, "below_conduction_band_eV": 0.3}]}, "ground_state": {"method": "r²SCAN+rVV10", "program": "our DFT code", "energy_above_hull_meV_per_atom": 3, "magnetic_order": "none"}, "notes_on_the_results": {"notes": ["VASP then ran HSE06 on three of the defect's structures and on the perfect cell, with the atoms held. Those are the states that were stable in r²SCAN or might become so, and the hybrid hasn't tested any other charge. The valence-band top is the perfect cell's highest level, moved by r²SCAN's step from its k-point to the true top, and the gap of 1.6 eV is HSE06's by our DFT code. These values leave out spin–orbit coupling, which narrows the ground state's gap by 0.72 eV.", "As the Fermi level rises through the gap, the defect's charge goes from 0 to −2. (0/−2) lies 1.28 eV above the valence-band top and 0.30 eV below the conduction-band bottom. It takes more than one electron at once (negative U), and there the charge −1 lies 0.53 eV higher. No positive state was found to be stable in the gap.", "Counting from the valence-band top, the study from r²SCAN+rVV10's energies, in the same gap, has (0/−2) at 1.17 eV.", "At a charge of −2, it has 3 Bi at 2.77 to 2.90 Å and 5 Se at 3.08 to 3.23 Å. At a charge of 0, it has 1 Se at 2.40 Å and 1 Bi at 2.77 Å, and one Se atom has moved 1.3 Å away from it.", "No run was made at a positive charge, since the search stops where PBEsol shows no level of the defect's own for more holes, so such a state isn't ruled out. That near the conduction-band bottom, and at so high a charge, (0/−2) may not lie in the gap at all, given the error of the correction for the cell's size. Not every starting structure settled in the search for a distortion that traps a hole at a charge of −2, so a lower state at a charge of −1 may have been missed.", "The remaining notes are on the crystal's structure and ground state.", "The ground state's band edges weren't searched for again with spin–orbit coupling, so its gap with that may be too wide."], "on_the_method": {"known_error": "This sort of defect wasn't checked systematically, but donors' levels deeper than 0.1 eV were 0.3 eV from measured ones on average, and anion vacancies' 0.5 eV."}}, "run_times": {"this_property": ["Our DFT code, r²SCAN single point (20 atoms, 18 k-points): 16 s on 4 vCPUs (AMD EPYC).", "Our DFT code, r²SCAN single point (20 atoms, 81 k-points): 19 s on 16 vCPUs (Intel Xeon).", "Our DFT code, r²SCAN single point with band energies, 2 runs (20 atoms, 18 k-points): 16 s (bands at 34 k-points) and 33 s (bands at 67 k-points) on 16 vCPUs (AMD EPYC).", "Our DFT code, r²SCAN single point with band energies, 2 runs (20 atoms): 26 s (18 k-points, bands at 11 k-points) and 33 s (36 k-points, bands at 4 k-points) on 4 vCPUs (AMD EPYC).", "Our DFT code, HSE06 single point with band energies (20 atoms, 36 k-points, bands at 4 k-points): 94 min on 32 vCPUs (AMD EPYC).", "Our DFT code, r²SCAN DFPT Γ-point phonons, permittivity and Born charges with their ground state (20 atoms, 48 k-points, further k-points of its own for the field's response): 6.4 min on 16 vCPUs (AMD EPYC).", "pydefect, finite-size charge corrections, 8 runs: 2 to 3 s each on 4 vCPUs (AMD EPYC), summing to 19 s.", "Its runs, timed or not, include those on the perfect crystal, and the semilocal search for the defect's structures."]}}